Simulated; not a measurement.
{"formula": "K2SO4", "space_group": "Pnma", "property": "the optical frequencies, with the atoms that move in each", "method": {"name": "lattice dynamics at Γ, starting from the crystal as relaxed in r²SCAN+D4", "program": "our DFT code", "run_in": "r²SCAN+D4", "as_run": ["Our DFT code calculated the vibrations at Γ from displacements in r²SCAN+D4, for the relaxed crystal."], "in_general": "The harmonic frequencies at the zone centre of the primitive cell are calculated in the ground state's own method and magnetic order, for a metal or an insulator. They leave out the longitudinal shift, anharmonicity and the rest of the zone, so they can't show that a crystal is stable. Against 15 or more crystals' measurements, r²SCAN's and HSE06's highest frequency was typically 2 or 3% off, more if soft. Our DFT code gives the force constants, or VASP the forces on displaced atoms, from which our own scripts take them. The scripts impose the crystal's symmetry and the acoustic sum rule, and find the modes."}, "notes": ["Our DFT code calculated the vibrations at Γ from displacements in r²SCAN+D4, for the relaxed crystal."], "values": {"lowest_optical_vibration_at_Γ_in_cm⁻¹": 50, "highest_vibration_at_Γ_without_the_longitudinal_shift_in_cm⁻¹": 1168}, "structure": {"cell": {"a": 7.424, "b": 5.709, "c": 9.988}, "sites": [["K", "4c", 0.0122, 0.25, 0.2012], ["K", "4c", 0.3301, 0.25, 0.9098], ["S", "4c", 0.2669, 0.25, 0.5798], ["O", "4c", 0.2013, 0.25, 0.439], ["O", "4c", 0.4657, 0.25, 0.5839], ["O", "8d", 0.1966, 0.0378, 0.6481]], "relaxed_in": "r²SCAN+D4", "starting_structure": "a measured one from the Crystallography Open Database"}, "notes_on_the_results": {"notes": ["Optical vibrations at Γ in cm⁻¹, each with the element that has the largest share of its kinetic energy: 50 (64% O), 52 (54% O), 71 (43% K), 76 (49% O), 78 (49% O), 88 (86% O), 90 (48% O), 93 (50% K), 94 (79% O), 97 (39% O), 105 (56% O), 106 (85% K), 106 (73% K), 107 (92% O), 110 (87% O), 111 (57% K), 113 (66% K), 115 (98% K), 116 (55% K), 118 (46% K), 120 (68% O), 126 (60% O), 126 (59% K), 129 (48% K), 131 (59% K), 132 (49% K), 136 (50% O), 138 (73% K), 139 (82% K), 144 (84% O), 145 (61% K), 148 (59% K), 151 (49% O), 151 (55% O), 152 (41% K), 156 (48% K), 159 (43% K), 166 (64% K), 166 (66% K), 166 (74% K), 174 (62% K), 175 (79% K), 183 (57% K), 191 (86% K), 193 (78% K), 441 (100% O), 443 (100% O), 445 (100% O), 445 (100% O), 447 (100% O), 450 (100% O), 450 (100% O), 452 (100% O), 602 (77% O), 605 (78% O), 606 (76% O), 606 (76% O), 608 (79% O), 608 (77% O), 610 (77% O), 611 (78% O), 613 (80% O), 614 (77% O), 618 (79% O), 625 (81% O), 981 (100% O), 981 (100% O), 982 (100% O), 982 (100% O), 1092 (55% O), 1103 (55% O), 1104 (55% O), 1105 (55% O), 1106 (55% O), 1109 (55% O), 1110 (55% O), 1122 (56% O), 1144 (56% O), 1146 (55% O), 1167 (54% O), 1168 (55% O). In a polar crystal these are the transverse frequencies.", "Each element's frequency in cm⁻¹, if one of its atoms moved in every primitive cell, all in step, with the other atoms held, as a root mean square over sites and directions: K 136, S 808 and O 605. The root mean square of all the frequencies at Γ, with the three acoustic ones as zero, is 555 cm⁻¹."]}, "run_times": {"this_calculation": ["Our DFT code, r²SCAN+D4 finite-difference Γ-point phonons with their ground state (28 atoms, 24 k-points): 6.1 min on 16 vCPUs (AMD EPYC)."]}}